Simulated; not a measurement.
{"formula": "CoSbAsO6", "space_group": "P-31c", "property": "refractive index and optical absorption", "method": {"name": "r²SCAN+U by independent particles, moved to HSE06's gap, without excitons, local fields, phonons or spin–orbit coupling", "program": "dft", "known_error": "We have no test on magnets, and in our tests on 54 other crystals with direct gaps over 1.2 eV, it missed the refractive index measured below the gap by 3% on average."}, "notes": ["In a magnet one shift for all transitions is crude, and those within an ion's own shell, which colour many such crystals, are missing. If p, d or f levels of Sb form a band edge, spin–orbit coupling mixes them, which can brighten a weak or forbidden transition, though not one that parity forbids, and can shrink the spread between polarisations.", "The onsets share the error of HSE06's gap. In our tests on 44 magnetic insulators of 3d metals, HSE06 missed the measured gap, mostly an edge of absorption, by 0.7 eV on average, and was usually too wide.", "The remaining notes are on the crystal's structure and ground state.", "In our tests on oxides, the gap in r²SCAN with a U missed measured ones by 0.5 eV on average, and was about as often too wide as too narrow.", "r²SCAN+U can choose the wrong magnetic order, or give one to a crystal that really has none."], "structure": {"cell": {"a": 5, "c": 8.946}, "sites": [["Co", "2b", 0, 0, 0], ["Sb", "2c", "1/3", "2/3", 0.25], ["As", "2d", "2/3", "1/3", 0.25], ["O", "12i", 0.0215, 0.3685, 0.6346]], "relaxed_in": "r²SCAN+U (U = 2.3 eV on Co)", "starting_structure": "a calculated one from the Alexandria database"}, "values": {"refractive_index_at_long_wavelengths": 1.97, "electronic_permittivity": 3.87, "refractive_index_at_589_nm": 2.01, "refractive_index_at_589_nm_by_polarisation": {"across c": 2.03, "along c": 1.95}, "birefringence_at_long_wavelengths": 0.078, "birefringence_at_589_nm": 0.078, "abbe_number": 35, "onset_of_direct_absorption_at_1_per_μm_eV": 4.08, "onset_above_band_gap_eV": 0.53, "onset_of_direct_absorption_at_10_per_μm_eV": 5.0, "direct_absorption_at_589_nm_per_μm": 0, "efficiency_of_an_ideal_solar_cell_0.5_μm_thick_by_direct_absorption_percent": 0.0}, "ground_state": {"method": "r²SCAN+U", "program": "dft", "energy_above_hull_meV_per_atom": 55, "magnetic_order": "antiferromagnetic"}, "notes_on_the_results": {"notes": ["Every transition is moved up by 0.79 eV, which makes the least direct gap 3.62 eV, as in HSE06. The band gap in HSE06 is 3.54 eV, and without phonons nothing is absorbed between the two.", "The transition across r²SCAN+U's least direct gap, at Γ, is forbidden or nearly so: its Kane energy 2|p|²/m is under 0.01 eV. The first transition at that point whose mean Kane energy is 1 eV or more lies 0.42 eV higher.", "Direct absorption that is under 1 per μm, but can still matter in a thick piece, begins at the least direct gap of 3.62 eV.", "Some polarisation reaches 1 per μm at 4.02 eV, and at 4.44 eV all of them do, a spread of 0.42 eV. By axis, it is first reached at 4.44 eV across c and 4.02 eV along c.", "Up to 11 eV, the mean ε₂, smoothed by 0.1 eV, has a peak of 2.9 at 6.5 eV."]}, "run_times": {"this_property": ["HSE06 single point with band energies (18 atoms, 48 k-points, bands at 2 k-points, spin-polarised): 57 s on 16 vCPUs (AMD EPYC).", "r²SCAN+U single point with independent-particle optics (18 atoms, 320 k-points, 140 bands, k·p interpolation between the k-points, spin-polarised): 58 s on 16 vCPUs (AMD EPYC).", "r²SCAN+U single point with independent-particle optics (18 atoms, 320 k-points, 1 k-point for the optics, 37 empty bands, spin-polarised): 37 s on 16 vCPUs (AMD EPYC).", "Together these used 41 vCPU-minutes."]}}